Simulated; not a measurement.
{"material": "amorphous Ga₀.₆Y₀.₄O₁.₅ on SiGe", "family": "amorphous insulators on silicon, germanium and other cubic channels", "design": {"channel": "SiGe", "host": "Ga", "guest": "Y", "share": 0.4, "nitrogen": 0}, "what": "one cell of amorphous Ga₀.₆Y₀.₄O₁.₅", "formula": "Ga26Y18O66", "method": "Quenched from the melt with the learned potential PET-MAD, which also gave the vibrations, and relaxed with its cell in r²SCAN (our DFT code). The gap with vibrations is from one snapshot, so its difference from the gap at rest is noisy. A gap is at Γ. It passes over one filled level for every 20 anions, and up to as many empty ones that are spread over fewer than ten atoms. The optical permittivity is from r²SCAN in VASP.", "check_against_measurements": {"summary": "This method failed its check, against internal photoemission from one group on 12 channels and photoemission from seven groups on silicon. Between channels, a change in the insulator's conduction edge over the channel's valence edge was 0.68 eV off (root mean square), where 0.5 was allowed and predicting no change gives 0.70. A change of insulator was 0.69 eV off for electrons, against 0.64, and 0.87 for holes, against 0.92. Without silica, both were about twice as far off as predicting no change. Against internal photoemission, the conduction edges of insulators other than silica lay 0.5 eV too low on silicon, on average, and 0.5 eV too high on germanium. Barriers for holes were 0.7 eV too high on average, and Al₂O₃'s and HfO₂'s on silicon 0.9 to 2.3 eV too high. Nine of the alloy channels weren't compared, SiGe among them. The channel's gap, which the barrier for electrons subtracts, is unchecked, as are the density, the permittivity and the bonds.", "properties": {}}, "caveats": ["By our own rule, a cell is partly crystallised if its cations' strongest Bragg peak is over half a perfect crystal's. Glassy ones have 0.15 to 0.4 of it, and some lie between.", "The hybrid's gaps of these glasses can miss those of real films by about 2 eV either way. Silica's is 9.9 eV against a measured 8.9 (Afanas'ev and Stesmans, 2000)."], "quench_ps": 13.8, "partly_crystallised": false, "density_g_cm3": 4.848, "optical_permittivity_zz": 3.475, "gap_ev": {"r2scan": 3.416, "hse06": 4.503, "dielectric_dependent_pbe0": 5.604, "dielectric_dependent_pbe0_with_vibrations": 5.403}, "cations": {"Ga": {"anions_around": 4.192, "median_bond_angstrom": 1.869}, "Y": {"anions_around": 6.722, "median_bond_angstrom": 2.308}}, "largest_force_left_ev_angstrom": 0.035, "structure_from_learned_potential": {"lattice_angstrom": [[11.536, 0.0, 0.0], [0.0, 11.536, 0.0], [0.0, 0.0, 11.536]], "sites_fractional": [["O", 0.077, 0.9688, 0.5945], ["Y", 0.0634, 0.8458, 0.9431], ["O", 0.0136, 0.4573, 0.6861], ["O", 0.8933, 0.16, 0.0805], ["O", 0.5889, 0.1975, 0.9981], ["Y", 0.9795, 0.8771, 0.2346], ["Y", 0.9313, 0.4003, 0.507], ["Y", 0.5631, 0.0784, 0.84], ["Ga", 0.4428, 0.366, 0.245], ["O", 0.1343, 0.7824, 0.3346], ["Ga", 0.595, 0.3337, 0.915], ["O", 0.0227, 0.5418, 0.9456], ["O", 0.1671, 0.5515, 0.2845], ["O", 0.8856, 0.894, 0.0559], ["O", 0.1612, 0.9938, 0.8757], ["O", 0.8043, 0.9857, 0.64], ["Ga", 0.1758, 0.5798, 0.9356], ["O", 0.2361, 0.1529, 0.5425], ["Y", 0.0585, 0.1409, 0.4364], ["O", 0.7168, 0.3135, 0.2599], ["Ga", 0.409, 0.9447, 0.6684], ["Ga", 0.6644, 0.9307, 0.3215], ["Ga", 0.0594, 0.6342, 0.3596], ["O", 0.5664, 0.7125, 0.995], ["O", 0.7268, 0.0907, 0.2519], ["O", 0.488, 0.4378, 0.1018], ["O", 0.9316, 0.6746, 0.2634], ["Ga", 0.8036, 0.522, 0.8923], ["O", 0.235, 0.4528, 0.8549], ["O", 0.44, 0.3346, 0.8646], ["Y", 0.117, 0.3708, 0.2487], ["Ga", 0.9872, 0.3968, 0.0088], ["O", 0.5257, 0.4159, 0.6369], ["O", 0.723, 0.9761, 0.8959], ["O", 0.27, 0.378, 0.6555], ["Y", 0.1562, 0.0983, 0.7071], ["O", 0.5306, 0.4595, 0.3461], ["Ga", 0.8056, 0.8913, 0.7807], ["O", 0.5678, 0.0407, 0.3923], ["O", 0.7888, 0.8381, 0.274], ["Ga", 0.5064, 0.3821, 0.4824], ["O", 0.7737, 0.5062, 0.4212], ["O", 0.3004, 0.85, 0.0349], ["O", 0.4167, 0.8053, 0.7424], ["Y", 0.5335, 0.0787, 0.1375], ["Ga", 0.9259, 0.937, 0.5465], ["Ga", 0.635, 0.1887, 0.3511], ["Ga", 0.5312, 0.5909, 0.114], ["O", 0.177, 0.7102, 0.8471], ["O", 0.9358, 0.0796, 0.8685], ["O", 0.1155, 0.3135, 0.0526], ["Y", 0.8952, 0.2416, 0.7608], ["O", 0.6672, 0.8338, 0.46], ["Ga", 0.2401, 0.0454, 0.174], ["Ga", 0.2448, 0.3107, 0.5161], ["O", 0.7973, 0.6085, 0.7613], ["O", 0.1912, 0.698, 0.6188], ["O", 0.4123, 0.5865, 0.7618], ["Y", 0.8058, 0.6938, 0.4144], ["O", 0.6753, 0.8119, 0.7233], ["O", 0.2957, 0.3422, 0.2023], ["O", 0.3779, 0.3064, 0.4341], ["O", 0.0964, 0.2467, 0.8179], ["Ga", 0.6903, 0.4678, 0.2945], ["Ga", 0.6595, 0.9117, 0.5948], ["O", 0.5929, 0.8948, 0.1677], ["O", 0.2671, 0.5505, 0.058], ["O", 0.1994, 0.123, 0.3082], ["O", 0.0991, 0.9861, 0.1203], ["O", 0.3597, 0.0504, 0.7831], ["Y", 0.9763, 0.6537, 0.6855], ["O", 0.283, 0.1254, 0.0338], ["Ga", 0.2977, 0.6995, 0.7372], ["Y", 0.1838, 0.8407, 0.5069], ["O", 0.0711, 0.7262, 0.0919], ["O", 0.6185, 0.2641, 0.4936], ["Y", 0.3756, 0.0941, 0.4005], ["O", 0.9154, 0.7798, 0.5467], ["O", 0.478, 0.9728, 0.9794], ["O", 0.8264, 0.6288, 0.0157], ["Y", 0.3131, 0.3622, 0.0154], ["Y", 0.5891, 0.6627, 0.8044], ["O", 0.6695, 0.5981, 0.2009], ["O", 0.9546, 0.984, 0.3949], ["Ga", 0.136, 0.3875, 0.7495], ["O", 0.9512, 0.2551, 0.3216], ["Ga", 0.3935, 0.4305, 0.747], ["O", 0.3401, 0.9393, 0.5257], ["O", 0.5538, 0.0128, 0.6539], ["O", 0.8042, 0.3532, 0.6349], ["O", 0.1137, 0.3478, 0.4409], ["O", 0.9973, 0.2029, 0.6068], ["Ga", 0.3153, 0.9889, 0.9368], ["Ga", 0.8404, 0.0353, 0.9904], ["Y", 0.0803, 0.1371, 0.99], ["Ga", 0.4607, 0.8311, 0.0758], ["O", 0.96, 0.4556, 0.1564], ["Ga", 0.9586, 0.6094, 0.1076], ["O", 0.3789, 0.9951, 0.2292], ["Y", 0.7328, 0.7699, 0.1021], ["O", 0.984, 0.5839, 0.4871], ["O", 0.6615, 0.2402, 0.7844], ["O", 0.4969, 0.2163, 0.2659], ["Y", 0.2453, 0.6954, 0.1763], ["Ga", 0.8377, 0.2102, 0.2211], ["O", 0.4337, 0.7019, 0.1777], ["O", 0.8654, 0.3713, 0.9108], ["Ga", 0.6562, 0.3153, 0.6447], ["O", 0.9408, 0.8155, 0.8015], ["O", 0.6424, 0.4844, 0.8981]]}, "structure_after_r2scan": {"lattice_angstrom": [[11.709, 0.106, 0.004], [0.106, 11.351, 0.236], [0.004, 0.236, 11.522]], "sites_fractional": [["O", 0.0822, 0.9571, 0.5993], ["Y", 0.0607, 0.8472, 0.9376], ["O", 0.002, 0.4392, 0.6843], ["O", 0.8927, 0.1556, 0.0871], ["O", 0.5885, 0.1936, 0.0043], ["Y", 0.9792, 0.8801, 0.2359], ["Y", 0.9281, 0.3961, 0.4975], ["Y", 0.5616, 0.0821, 0.8439], ["Ga", 0.44, 0.37, 0.241], ["O", 0.1371, 0.7798, 0.3342], ["Ga", 0.5884, 0.3343, 0.9208], ["O", 0.0274, 0.5478, 0.9034], ["O", 0.1688, 0.5457, 0.2865], ["O", 0.8882, 0.893, 0.0577], ["O", 0.1608, 0.9972, 0.8795], ["O", 0.8086, 0.9893, 0.6401], ["Ga", 0.1777, 0.5855, 0.9245], ["O", 0.2342, 0.1532, 0.5411], ["Y", 0.0578, 0.1378, 0.4376], ["O", 0.7165, 0.3129, 0.2632], ["Ga", 0.4162, 0.9507, 0.6688], ["Ga", 0.6648, 0.9278, 0.3247], ["Ga", 0.0674, 0.6308, 0.3652], ["O", 0.5691, 0.7193, 0.9916], ["O", 0.7294, 0.0868, 0.2627], ["O", 0.484, 0.4345, 0.0935], ["O", 0.938, 0.677, 0.2685], ["Ga", 0.7922, 0.5206, 0.9085], ["O", 0.2384, 0.456, 0.8461], ["O", 0.4389, 0.3277, 0.8625], ["Y", 0.1209, 0.3653, 0.2441], ["Ga", 0.9966, 0.4125, 0.9957], ["O", 0.5208, 0.4132, 0.6321], ["O", 0.7235, 0.9791, 0.9022], ["O", 0.2677, 0.3811, 0.6499], ["Y", 0.1531, 0.0963, 0.706], ["O", 0.5292, 0.4604, 0.3409], ["Ga", 0.8044, 0.8967, 0.7859], ["O", 0.5613, 0.0363, 0.3887], ["O", 0.7877, 0.8347, 0.2736], ["Ga", 0.5003, 0.381, 0.4792], ["O", 0.7735, 0.5077, 0.4163], ["O", 0.3027, 0.8506, 0.0384], ["O", 0.4307, 0.8054, 0.7423], ["Y", 0.5256, 0.0759, 0.1441], ["Ga", 0.9319, 0.9287, 0.5558], ["Ga", 0.6327, 0.1863, 0.3527], ["Ga", 0.5358, 0.5859, 0.1016], ["O", 0.1911, 0.7252, 0.8434], ["O", 0.9356, 0.0828, 0.8707], ["O", 0.1159, 0.3161, 0.0454], ["Y", 0.9015, 0.2543, 0.7586], ["O", 0.6749, 0.8361, 0.4679], ["Ga", 0.2367, 0.0498, 0.1768], ["Ga", 0.2408, 0.3144, 0.5127], ["O", 0.7838, 0.6006, 0.7677], ["O", 0.2215, 0.6934, 0.6077], ["O", 0.4192, 0.5832, 0.7654], ["Y", 0.8121, 0.6945, 0.4211], ["O", 0.6771, 0.8195, 0.7309], ["O", 0.2969, 0.3389, 0.1978], ["O", 0.3721, 0.3128, 0.4297], ["O", 0.1002, 0.2465, 0.8159], ["Ga", 0.6874, 0.469, 0.2944], ["Ga", 0.6647, 0.9203, 0.5973], ["O", 0.589, 0.8904, 0.1733], ["O", 0.2547, 0.5446, 0.0544], ["O", 0.1945, 0.134, 0.3053], ["O", 0.1004, 0.9877, 0.1257], ["O", 0.3592, 0.0493, 0.7829], ["Y", 0.9543, 0.6391, 0.7046], ["O", 0.2803, 0.1293, 0.0327], ["Ga", 0.31, 0.7028, 0.7353], ["Y", 0.1964, 0.841, 0.5021], ["O", 0.0733, 0.7215, 0.0854], ["O", 0.6102, 0.2582, 0.4945], ["Y", 0.374, 0.1001, 0.4], ["O", 0.9045, 0.7721, 0.5646], ["O", 0.4754, 0.9765, 0.9842], ["O", 0.8323, 0.6332, 0.0173], ["Y", 0.3096, 0.3556, 0.0106], ["Y", 0.5852, 0.6692, 0.8037], ["O", 0.6699, 0.5943, 0.1887], ["O", 0.9608, 0.9751, 0.4004], ["Ga", 0.137, 0.3914, 0.7465], ["O", 0.948, 0.2557, 0.3229], ["Ga", 0.391, 0.4287, 0.7422], ["O", 0.3465, 0.9427, 0.5276], ["O", 0.5575, 0.0223, 0.6553], ["O", 0.7994, 0.3437, 0.6226], ["O", 0.1089, 0.3469, 0.4377], ["O", 0.9982, 0.194, 0.6077], ["Ga", 0.3139, 0.9913, 0.9385], ["Ga", 0.8394, 0.0394, 0.9924], ["Y", 0.0771, 0.1398, 0.9897], ["Ga", 0.4611, 0.828, 0.0758], ["O", 0.9725, 0.4611, 0.1454], ["Ga", 0.9561, 0.6186, 0.1187], ["O", 0.3723, 0.9979, 0.2368], ["Y", 0.7312, 0.7751, 0.1011], ["O", 0.9826, 0.5817, 0.4882], ["O", 0.6595, 0.2467, 0.7905], ["O", 0.4971, 0.2188, 0.2666], ["Y", 0.2456, 0.6894, 0.1713], ["Ga", 0.8362, 0.2081, 0.2249], ["O", 0.4325, 0.6893, 0.1696], ["O", 0.8676, 0.3739, 0.9172], ["Ga", 0.653, 0.3108, 0.6424], ["O", 0.9347, 0.8108, 0.8073], ["O", 0.6362, 0.4874, 0.9172]]}, "run_times": ["r²SCAN and HSE06 on the channel's crystal in our DFT code (8 atoms): 40 s on 16 vCPUs (AMD EPYC).", "melt, quench and vibrations of the glass with PET-MAD, 6 runs (110 atoms): 1,584 to 2,793 s each on 4 vCPUs (AMD EPYC).", "r²SCAN relaxation of the glass in our DFT code, 6 runs (110 atoms): 148 to 642 s each on 16 vCPUs (AMD EPYC).", "levels of the glass in our DFT code, once with HSE06 and twice with dielectric-dependent PBE0, 6 runs (110 atoms): 291 to 576 s each on 16 vCPUs (AMD EPYC).", "melt and quench of the insulator on the channel with PET-MAD, 10 runs (234 atoms): 599 to 1,434 s each on 16 vCPUs (AMD EPYC, Intel Xeon).", "r²SCAN relaxation of the stack in our DFT code, 10 runs (234 atoms): 164 to 559 s each on 16 vCPUs (AMD EPYC, Intel Xeon)."]}